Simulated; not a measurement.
{"formula": "La8As3P3N", "space_group": "R-3m", "property": "plasma frequency and Fermi velocity", "method": {"name": "r²SCAN+rVV10", "program": "The DFT code and BoltzTraP2 26.3.1", "known_error": "In our tests on 28 metals, its plasma frequencies missed the measured ones by 13% in the median and were mostly too high, most of all in the magnets Fe and FeSn, at 1.7 and 2.6 times the measured."}, "notes": ["BoltzTraP2 interpolated the bands from 65 irreducible k-points. The sums over the Fermi surface are at 300 K, without spin–orbit coupling. The plasma frequency is Drude's, unscreened. All electrons are taken to have one mean free path λ, which isn't calculated. Correlations that make electrons heavier are left out.", "These are the figures of the magnetic order that is given, and can change much with that order.", "The remaining notes are on the crystal's structure and ground state.", "r²SCAN+rVV10 can give a metal moments that are too large, or that the real one lacks, and can choose the wrong order."], "caution": "The crystal's structure or ground state is in some doubt; see the notes after the results.", "structure": {"cell": {"a": 8.471, "c": 20.937}, "sites": [["La", "6c", 0, 0, 0.2519], ["La", "18h", 0.1537, 0.8463, 0.0748], ["As", "9d", 0.5, 0, 0.5], ["P", "9e", 0.5, 0, 0], ["N", "3a", 0, 0, 0]], "relaxed_in": "r²SCAN+rVV10", "starting_structure": "a calculated one from the Alexandria database"}, "values": {"plasma_frequency_eV": 2.46, "rms_fermi_velocity_1e5_m_per_s": 4.1, "resistivity_times_mean_free_path_1e-16_ohm_m2": 35.1, "lowest_plasma_frequency_eV": 2.33, "highest_plasma_frequency_eV": 2.53, "resistivity_times_mean_free_path_along_best_axis_1e-16_ohm_m2": 33.6, "resistivity_times_mean_free_path_along_worst_axis_1e-16_ohm_m2": 38.4, "spin_polarisation_of_current_percent": -8}, "ground_state": {"method": "r²SCAN+rVV10", "program": "dft", "energy_above_hull_meV_per_atom": 70, "magnetic_order": "ferromagnetic", "kind_of_order_is_decided_in_this_method": false}, "notes_on_the_results": {"notes": ["The plasma frequency is 2.53 eV in the ab plane and 2.33 along c, with a root mean square of 2.46.", "The resistivity times λ is 33.6 × 10⁻¹⁶ Ω m² in the ab plane and 38.4 along c, with a harmonic mean of 35.1.", "The mean plasma frequency is 1.67 eV for the majority spin and 1.81 eV for the minority spin, which add in squares. In these sums the two spins have 0.23 and 0.17 states per eV and atom, with root-mean-square velocities of 3.66 and 4.63 × 10⁵ m/s. With one relaxation time, the current's spin polarisation is 8%, in favour of the minority spin.", "The remaining notes are on the crystal's structure and ground state.", "The magnetic order is undecided, since a rougher run with opposed spins, which are slight within the atomic spheres, ended near or below parallel spins and wasn't followed up."]}, "run_times": {"this_property": ["r²SCAN+rVV10 single point with band energies, 3 runs (15 atoms, 6×6×6 k-mesh, spin-polarised): from 33 s (bands at 32 k-points) to 89 s (bands at 320 k-points) on 16 vCPUs (AMD EPYC), summing to 2.7 min.", "BoltzTraP2, band interpolation and Boltzmann transport, 2 runs (15 atoms): 3 s (10 bands, 32 irreducible k-points) and 3 s (9 bands, 65 irreducible k-points) on 4 vCPUs (AMD EPYC).", "Together these used 44 vCPU-minutes."]}}